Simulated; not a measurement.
{"formula": "Rb2LaNb2O7Cl", "space_group": "P4/mmm", "property": "band gap under pressure", "method": {"name": "r²SCAN, from cells of slightly less and more volume with the shape and atoms relaxed, at 0 K", "program": "dft", "known_error": "In our tests of r²SCAN on nine mostly stiff crystals without moments, the gap's dE/d ln V was on average 1.0 eV from the measured one and its dE/dP 7 meV per GPa, though a soft crystal's error per GPa can be many times that."}, "notes": ["The remaining notes are on the crystal's structure and ground state.", "The gap in r²SCAN is typically 20 to 30% too narrow, by our tests."], "caution": "Some of these results are doubtful; see the notes after them.", "values": {"gap_slope_with_pressure_meV_per_GPa": null, "gap_slope_with_log_volume_eV": null, "least_direct_gap_slope_with_log_volume_eV": 1.51, "hydrostatic_bulk_modulus_GPa": 57.6}, "structure": {"cell": {"a": 3.886, "c": 15.077}, "sites": [["Rb", "2g", 0, 0, 0.3669], ["La", "1a", 0, 0, 0], ["Nb", "2h", 0.5, 0.5, 0.1518], ["O", "1c", 0.5, 0.5, 0], ["O", "2h", 0.5, 0.5, 0.2694], ["O", "4i", 0, 0.5, 0.1233], ["Cl", "1d", 0.5, 0.5, 0.5]], "relaxed_in": "r²SCAN", "starting_structure": "a measured one from the Crystallography Open Database"}, "ground_state": {"method": "r²SCAN", "program": "dft", "energy_above_hull_meV_per_atom": 19, "band_gap_eV": 2.07, "magnetic_order": "none"}, "notes_on_the_results": {"notes": ["With 2% less and more volume (steps of 0.02 in ln V), and the shape and atoms relaxed, the pressure changes by +1.22 and −1.08 GPa, which is a bulk modulus of 57.6 GPa. Each 1% of volume changes a by 0.20% and c by 0.60%.", "The r²SCAN gap changes by −24 meV when squeezed and by +4 meV when stretched. Those make no single slope, as the bottom of the conduction bands moves to another k-point when squeezed. The squeezed side alone gives a dE/d ln V of 1.18 eV and the stretched side 0.20, and neither counts as a result.", "The least direct gap changes by −31 meV when squeezed and by +30 meV when stretched, so its dE/d ln V is 1.51 eV and its dE/dP is −26.3 meV per GPa."]}, "run_times": {"this_property": ["r²SCAN relaxation in a fixed cell, 5 runs (13 atoms, 196 k-points): from 7 s (2 steps) to 18 s (6 steps) on 16 vCPUs (AMD EPYC), summing to 61 s.", "r²SCAN single point with band energies, 3 runs (13 atoms, 36 k-points, bands at 39 k-points): 13 to 15 s each on 4 vCPUs (AMD EPYC), summing to 41 s.", "Together these used 19 vCPU-minutes."]}}